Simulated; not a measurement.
{"formula": "AgBiW2O8", "space_group": "I-4", "property": "elastic stiffness", "method": {"name": "r²SCAN, from the stresses under strains of about 1% with the atoms relaxed, at 0 K", "program": "dft", "known_error": "In our tests of r²SCAN on semiconductors and insulators without moments, the bulk modulus was typically 6% from the measured one (167 crystals), and the shear modulus 4%, mostly too high (57)."}, "notes": ["The constants are the independent ones, in Voigt's notation, with x along a and y in the plane of a and b.", "The first three moduli are a polycrystal's, as Hill's means of Reuss's and Voigt's bounds, and they give the sound speeds and the Debye temperature. The hydrostatic bulk modulus is a single crystal's, in the limit of zero pressure. The minimum conductivity is Cahill's estimate of what vibrations alone would carry in the same solid fully disordered, at high temperature, and isn't the crystal's.", "An elastically stable crystal can still have unstable vibrations.", "The values leave out spin–orbit coupling.", "The remaining notes are on the crystal's structure and ground state.", "r²SCAN puts Cu's and Ag's filled d levels too high, so such a compound's gap is typically 0.8 to 1.5 eV too narrow, and can close.", "With spin–orbit coupling a gap in r²SCAN is usually too narrow, so it needn't be nearer the real one than the gap without."], "values": {"bulk_modulus_GPa": 90.2, "shear_modulus_GPa": 27.8, "young_modulus_GPa": 75.5, "poisson_ratio": 0.36, "elastically_stable": true, "elastic_constants_GPa": {"C11": 140, "C12": 80.9, "C13": 63.6, "C33": 122, "C44": 22.3, "C66": 38.4, "C16": 14.7}, "density_g_per_cm3": 8.34, "hydrostatic_bulk_modulus_GPa": 89.5, "bulk_modulus_bounds_GPa": [89.5, 90.9], "shear_modulus_bounds_GPa": [26.0, 29.5], "universal_anisotropy_index": 0.7, "bulk_over_shear_modulus": 3.25, "young_moduli_along_x_y_z_GPa": [73.2, 73.2, 85.4], "linear_compressibilities_along_x_y_z_per_TPa": [3.09, 3.09, 4.97], "longitudinal_sound_speed_km_per_s": 3.91, "transverse_sound_speed_km_per_s": 1.82, "mean_sound_speed_km_per_s": 2.05, "debye_temperature_K": 257, "minimum_lattice_thermal_conductivity_W_per_m_K": 0.74}, "structure": {"cell": {"a": 5.311, "c": 11.467}, "sites": [["Ag", "2a", 0, 0, 0], ["Bi", "2c", 0, 0.5, 0.25], ["W", "2b", 0, 0, 0.5], ["W", "2d", 0, 0.5, 0.75], ["O", "8g", 0.1457, 0.237, 0.4116], ["O", "8g", 0.1592, 0.7371, 0.8331]], "relaxed_in": "r²SCAN", "starting_structure": "a calculated one from the Open Quantum Materials Database"}, "ground_state": {"method": "r²SCAN", "program": "dft", "energy_above_hull_meV_per_atom": 11, "magnetic_order": "none"}, "notes_on_the_results": {"notes": ["The remaining notes are on the crystal's structure and ground state.", "The crystal lies 11 meV per atom above another structure of this formula, one from the Materials Project in space group C2/m."]}, "run_times": {"this_property": ["r²SCAN relaxation in a fixed cell for the elastic constants, 5 runs (12 atoms, 128 k-points): from 6 s (1 step) to 29 s (7 steps) on 16 vCPUs (AMD EPYC), summing to 89 s."]}}